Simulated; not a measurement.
{"material": "amorphous W₇₀B₃₀", "nominal_atomic_percent": {"B": 30, "W": 70}, "how_its_cells_were_made": "The learned potential PET-MAD-S 1.6 cooled 6 melts of about 100 atoms (starting temperature 4500 K) at 120 K/ps, with its pressure corrected to DFT's, to 45% of their starting temperature, and then to 300 K in a few ps. VASP, in r²SCAN at one k-point, without spin, then relaxed each glass's atoms and volume at 0 K. So fast a quench leaves more disorder than a real glass has, and the composition may really crystallise or unmix.", "cell": "Number 5 of 6. One cell's values scatter about the glass's.", "atoms_in_the_cell": {"B": 30, "W": 70}, "structure": {"method": "A learned potential's quench, relaxed in r²SCAN by VASP.", "cubic_cell_side_angstrom": 10.982, "positions_angstrom": {"B": [[10.45, 5.86, 4.87], [9.31, 2.81, 9.54], [4.35, 4.4, 1.7], [9.32, 1.68, 6.23], [10.01, 10.65, 1.35], [2.22, 9.43, 4.2], [4.31, 3.26, 9.16], [1.22, 0.96, 8.01], [1.75, 4.34, 7.18], [7.15, 4.64, 10.97], [8.38, 4.85, 3.51], [5.23, 9.09, 5.56], [2.78, 4.04, 8.63], [9.22, 9.41, 7.74], [8.88, 7.33, 10.64], [4.75, 9.33, 2.01], [0.8, 2.87, 3.97], [6.46, 0.41, 3.42], [8.65, 0.79, 1.18], [6.65, 4.74, 6.95], [5.09, 2.26, 5.72], [2.93, 7.14, 0.27], [5.54, 5.2, 0.27], [0.74, 10.94, 9.47], [3.22, 6.36, 5.57], [0.88, 9.04, 5.52], [3.45, 8.39, 8.83], [1.4, 1.77, 1.08], [8.0, 5.48, 7.88], [6.63, 9.7, 9.97]], "W": [[0.25, 3.84, 0.37], [3.55, 6.38, 8.06], [6.09, 4.86, 9.04], [1.05, 7.35, 3.96], [3.05, 2.41, 4.84], [6.73, 6.51, 3.56], [10.46, 1.3, 10.79], [1.55, 8.52, 10.01], [7.19, 8.37, 0.99], [1.88, 0.07, 5.88], [3.38, 4.85, 10.68], [3.72, 0.62, 1.13], [4.24, 5.01, 3.9], [9.87, 0.81, 8.24], [0.51, 9.62, 7.68], [9.81, 10.64, 5.7], [5.32, 9.03, 7.95], [9.95, 7.86, 6.1], [10.33, 7.55, 8.9], [5.11, 0.6, 9.48], [0.51, 6.48, 0.47], [2.5, 8.76, 1.97], [1.25, 6.9, 6.79], [2.51, 2.08, 10.19], [7.92, 2.17, 3.05], [10.16, 8.48, 1.24], [7.68, 1.23, 10.01], [8.21, 5.87, 5.71], [8.68, 5.91, 1.4], [4.25, 10.64, 3.89], [6.38, 9.08, 3.52], [4.74, 0.17, 6.55], [1.2, 10.56, 0.66], [0.09, 9.89, 3.47], [5.07, 2.16, 3.06], [10.72, 4.85, 2.79], [7.56, 8.86, 5.89], [9.59, 3.46, 4.8], [8.53, 3.09, 0.7], [5.45, 2.85, 0.09], [9.21, 5.13, 9.74], [5.53, 6.77, 6.07], [0.53, 2.35, 6.24], [3.12, 8.66, 6.3], [4.29, 4.37, 6.55], [5.33, 7.14, 9.89], [4.03, 7.82, 3.96], [7.29, 1.2, 5.39], [1.56, 4.75, 4.93], [1.25, 5.6, 9.17], [8.53, 10.47, 3.11], [0.44, 3.12, 8.74], [4.9, 6.9, 1.56], [6.0, 2.49, 7.78], [6.49, 4.37, 2.13], [10.54, 1.69, 2.49], [7.68, 7.66, 8.48], [1.96, 0.72, 3.15], [9.23, 7.43, 3.5], [9.05, 9.76, 10.13], [8.48, 3.27, 7.51], [6.4, 0.07, 1.19], [10.4, 5.11, 7.08], [4.33, 9.3, 10.81], [2.41, 5.87, 2.18], [2.88, 10.54, 8.66], [3.16, 2.12, 7.5], [6.56, 3.9, 4.93], [7.39, 10.74, 7.83], [2.38, 3.29, 2.28]]}}, "density": {"method": "The volume that VASP's r²SCAN gave after the learned potential's quench.", "known_error": "Against 31 measured amorphous metals it was 3% high on average, and its root-mean-square error in a change was 9%.", "g_per_cm3": 16.5}, "resistivity": {"method": "Calculated by the Kubo–Greenwood formula, in r²SCAN without spin, by our plane-wave PAW DFT code, at 500 eV on a shifted 3×3×3 mesh. The formula's delta function is broadened to a half-width of 0.1 eV at 1/e of its height. The conductivity is averaged over the axes. The structure is VASP's relaxed one, with no thermal motion, so the temperature enters only by the Fermi function. Spin–orbit coupling, localisation beyond the cell, and a real sample's impurities, voids and surfaces are left out.", "known_error": "It narrowly missed our bar on 93 measured amorphous metals with under 40% of Mn, Fe and Co. It was about 10% low on average, and the root-mean-square error of the logarithm was 26% (32% among films), against 53% for one constant. By a split made afterwards, the 71 that are based on transition metals give 21% against 28%, with 83% of clearly different pairs in the right order, where our bar is 85%. All ten that measure over 300 µΩ cm came out at 0.4 to 0.7 of that. Only one of the 93 held nitrogen, and none was a boride or phosphide of an early transition metal.", "at_300_k_microohm_cm": 162.0, "at_other_broadenings_microohm_cm": {"0.05 eV": 160.0, "0.2 eV": 159.0, "0.4 eV": 151.0}, "notes_on_the_results": {"cautions": ["Among the checked alloys that were calculated at 100 to 200 µΩ cm, one constant did as well as this method (22%), so a small difference from another such alloy may not be real."]}}, "density_of_states": {"method": "Our sums over the same levels, in r²SCAN without spin, by our plane-wave PAW DFT code, each broadened by exp(−x²/s²) with s = 0.15 eV, and counting both spins.", "known_error": "It wasn't checked against measurements. A measured Sommerfeld coefficient is larger than the bare one, by the electrons' coupling to vibrations and spins.", "at_the_fermi_level_per_ev_and_atom": 0.46}, "run_times": ["r²SCAN ground state and Kubo–Greenwood sums in our DFT code (100 atoms): 97 s on 16 vCPUs (AMD EPYC)."]}